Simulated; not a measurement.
{"formula": "Sr4Pd2Ag", "space_group": "Cm", "property": "plasma frequency and Fermi velocity", "method": {"name": "r²SCAN", "program": "The DFT code and BoltzTraP2 26.3.1", "known_error": "In our tests on 28 metals, its plasma frequencies missed the measured ones by 13% in the median and were mostly too high, most of all in the magnets Fe and FeSn, at 1.7 and 2.6 times the measured."}, "notes": ["BoltzTraP2 interpolated the bands from 355 irreducible k-points. The sums over the Fermi surface are at 300 K, without spin–orbit coupling. The plasma frequency is Drude's, unscreened. All electrons are taken to have one mean free path λ, which isn't calculated. Correlations that make electrons heavier are left out."], "values": {"plasma_frequency_eV": 2.56, "rms_fermi_velocity_1e5_m_per_s": 4.61, "resistivity_times_mean_free_path_1e-16_ohm_m2": 37.3, "lowest_plasma_frequency_eV": 2.09, "highest_plasma_frequency_eV": 2.98, "resistivity_times_mean_free_path_along_best_axis_1e-16_ohm_m2": 28.8, "resistivity_times_mean_free_path_along_worst_axis_1e-16_ohm_m2": 53.1}, "structure": {"cell": {"a": 12.378, "b": 9.363, "c": 8.331, "beta": 109.02}, "sites": [["Sr", "2a", 0, 0, 0], ["Sr", "2a", 0.0075, 0, 0.517], ["Sr", "2a", 0.489, 0, 0.9981], ["Sr", "2a", 0.499, 0, 0.5111], ["Sr", "4b", 0.2205, 0.2398, 0.8658], ["Sr", "4b", 0.2383, 0.2366, 0.3721], ["Pd", "2a", 0.2761, 0, 0.1419], ["Pd", "2a", 0.2888, 0, 0.6499], ["Pd", "4b", 0.4363, 0.2513, 0.7228], ["Ag", "2a", 0.7819, 0, 0.1481], ["Ag", "2a", 0.7903, 0, 0.6492]], "relaxed_in": "r²SCAN", "starting_structure": "a calculated one from the Alexandria database"}, "ground_state": {"method": "r²SCAN", "program": "dft", "energy_above_hull_meV_per_atom": 29, "magnetic_order": "none"}, "notes_on_the_results": {"notes": ["The plasma frequency is 2.98 eV along [10−1], 2.55 at 22° from [101] and 2.09 along b, with a root mean square of 2.56. On their own k-mesh, these sums have 0.39 states per eV and atom at the Fermi level.", "The resistivity times λ is 28.8 × 10⁻¹⁶ Ω m² at 17° from a, 37.2 at 17° from the normal to the ab plane and 53.1 along b, with a harmonic mean of 37.3."]}, "run_times": {"this_property": ["r²SCAN single point with band energies, 5 runs (14 atoms, 100 k-points): from 31 s (bands at 55 k-points) to 74 s (bands at 320 k-points) on 16 vCPUs (AMD EPYC), summing to 4.5 min.", "BoltzTraP2, band interpolation and Boltzmann transport, 3 runs (14 atoms): from 2 s (6 bands, 55 irreducible k-points) to 5 s (7 bands, 355 irreducible k-points) on 4 vCPUs (AMD EPYC), summing to 10 s.", "Together these used 73 vCPU-minutes."]}}